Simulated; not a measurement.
{"series": "P on Bi's site in different crystals", "what_changes": "the host, in order of its band gap", "about": "These values are gathered from the members' own records, and the series may have further members that aren't given here. A pair of members is compared in the methods that have both. The methods disagree on it if two put it in opposite orders, each by more than any stated margin, and it's otherwise too close to tell if one is within that margin. Signs are counted likewise. A percentage is null where the mean size is within the margin. Agreement between methods doesn't show that they're right.", "quantities": [{"quantity": "the donor level, at which it stops being positive, in eV below the conduction-band bottom", "methods_and_checks": ["Each member is one guest atom in a supercell at one k-point, corrected for the cell's size, and usually by a larger cell in r²SCAN, which in narrow gaps has four. With VASP its structures were searched for in PBEsol and relaxed in r²SCAN, with rVV10 where that is named. The hybrids HSE06 and DD-RSH-CAM, in our DFT code, start mainly from those and from each other's, and r²SCAN's levels are set against HSE06's band edges, so the three aren't independent. Spin–orbit coupling is left out. Where an element has several sites, members may be on different ones. A value that isn't settled is left out, and the members' own records have further doubts. On 104 measured levels r²SCAN was 14% of the gap off on average, which passed our mark. It missed on 3d metals on a site and in Ge. On 105 measured levels HSE06 was 13% of the gap off on average, which passed our mark. It missed on 3d metals on a site, on interstitials and in Ge. On 98 measured levels DD-RSH-CAM was 16% of the gap off on average, which passed our mark. It missed on 3d metals on a site, on interstitials, in Ge, on single acceptors, on interstitial hydrogen and on 3d metals. The tests of the method as it's run here weren't blind: the calculation, and our rules for which values count, were refined after results on those cases had been seen, though nothing was fitted to them. In earlier blind tests against measurement, all three passed our mark on hydrogen and missed it on single donors, and r²SCAN passed it on 3d metals and missed it on single acceptors. A level in the gap is never negative, so the tally of signs says nothing here."], "members": [{"member": "BiSbTe3 (P2/m)", "note": "None was found in each method."}, {"member": "Bi2Se3 (R-3m)", "note": "It is (+2/0) in HSE06. None was found in r²SCAN+rVV10 and DD-RSH-CAM.", "HSE06": 0.76}, {"member": "Bi2Te3 (R-3m)", "note": "None was found in each method."}, {"member": "SrBi2Ta2O9 (Cmc2_1)", "note": "It is (+2/0) in each method.", "r²SCAN": 0.92, "HSE06": 0.85, "DD-RSH-CAM": 1.06}]}, {"quantity": "formation energy from the elements at 0 K, with the Fermi level in mid-gap, in eV", "methods_and_checks": ["The guest comes from its element at 0 K, and any atom that it replaces returns to its own, so no compound limits their chemical potentials. The Fermi level is in the middle of HSE06's gap, and each method has its own lowest charge there. The elements have r²SCAN's structures and magnetic orders in each method, but for weak moments and moves worth under 0.05 eV, and any change that r²SCAN found in a larger supercell is added in each. Unless it's noted otherwise, the r²SCAN and rev-vdW-DF2 values are VASP's, shifted by our DFT code's difference from it on single points in r²SCAN. The HSE06 value comes from the same code and supercells as its levels, with no dispersion forces. The rev-vdW-DF2 value comes from single points in VASP on r²SCAN's structures and spins, at each charge within 0.5 eV of the lowest in r²SCAN. HSE06's and rev-vdW-DF2's formation energies haven't been checked against measurements."], "members": [{"member": "BiSbTe3 (P2/m)", "r²SCAN+rVV10": 1.28, "HSE06": 1.18, "rev-vdW-DF2": 1.05}, {"member": "Bi2Se3 (R-3m)", "r²SCAN+rVV10": 1.3, "HSE06": 1.14, "rev-vdW-DF2": 1.09}, {"member": "Bi2Te3 (R-3m)", "r²SCAN+rVV10": 1.34, "HSE06": 1.31, "rev-vdW-DF2": 1.15}, {"member": "SrBi2Ta2O9 (Cmc2_1)", "r²SCAN": -2.42, "HSE06": -3.11, "rev-vdW-DF2": -1.59}], "agreement": {"margin": 0.1, "all methods": {"on_each_member's_sign": {"agree": 4, "disagree": 0}, "on_each_pair's_order": {"agree": 3, "disagree": 0, "too_close_to_tell": 3}}, "rev-vdW-DF2 against HSE06": {"on_each_member's_sign": {"agree": 4, "disagree": 0}, "on_each_pair's_order": {"agree": 3, "disagree": 0, "too_close_to_tell": 3}, "mean_difference": 0.295, "mean_absolute_difference_as_percent_of_the_mean_size": 27.6, "mean_absolute_difference_in_changes_between_members_as_percent_of_their_mean_size": 38.5}, "r²SCAN+rVV10 against HSE06": {"on_each_member's_sign": {"agree": 3, "disagree": 0}, "on_each_pair's_order": {"agree": 0, "disagree": 0, "too_close_to_tell": 3}, "mean_difference": 0.0967, "mean_absolute_difference_as_percent_of_the_mean_size": 8.0, "mean_absolute_difference_in_changes_between_members_as_percent_of_their_mean_size": 76.5}}}]}